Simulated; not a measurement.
{"formula": "La2YGa4", "space_group": "Immm", "property": "electric field gradients and quadrupole couplings", "method": {"name": "r²SCAN", "program": "dft", "known_error": "These runs use the DFT code's usual PAW data, as the ground state did."}, "notes": ["The gradients are for atoms at rest. Vzz is the tensor's principal value of largest size. A coupling is the size of eQVzz/h, for the isotope's tabulated quadrupole moment Q (Stone, IAEA, INDC(NDS)-0833, 2021). A site's number counts its element's sites in the structure's order.", "The gradients are those of the magnetic state, whose order, uneven filling of the orbitals or slight distortion can give a site a gradient or an asymmetry that the structure's symmetry forbids. Where it makes a site's atoms differ, the largest is given. An NQR line leaves out the hyperfine field of that order, which would split it."], "caution": "Some of these results are doubtful; see the notes after them.", "values": {"sites": {"La": {"Vzz_1e21_V_per_m2": -0.74, "asymmetry": 0.5, "isotope": "139La", "quadrupole_coupling_size_MHz": 3.7, "highest_NQR_line_MHz": 0.772}, "Y": {"Vzz_1e21_V_per_m2": 1.7, "asymmetry": 0.78}, "Ga1": {"Vzz_1e21_V_per_m2": -0.43, "asymmetry": 0.44, "Vzz_axis": "along a", "isotope": "69Ga", "quadrupole_coupling_size_MHz": 1.76, "highest_NQR_line_MHz": 0.907}, "Ga2": {"Vzz_1e21_V_per_m2": -2.14, "asymmetry": 0.78, "Vzz_axis": "along c (towards a neighbouring Ga)", "isotope": "69Ga", "quadrupole_coupling_size_MHz": 8.85, "highest_NQR_line_MHz": 4.85}}}, "structure": {"cell": {"a": 4.197, "b": 4.365, "c": 19.144}, "sites": [["La", "4i", 0, 0, 0.1851], ["Y", "2b", 0, 0.5, 0.5], ["Ga", "4i", 0, 0, 0.366], ["Ga", "4j", 0.5, 0, 0.4371]], "relaxed_in": "r²SCAN", "starting_structure": "a calculated one from the Alexandria database"}, "ground_state": {"method": "r²SCAN", "program": "dft", "energy_above_hull_meV_per_atom": 53, "magnetic_order": "ferromagnetic", "kind_of_order_is_decided_in_this_method": false}, "notes_on_the_results": {"notes": ["By Löwdin's projections in the DFT code, Ga1's p orbital along the axis of Vzz holds 0.73 electrons, and the two across it 0.84 each on average; Ga2's p orbital along the axis of Vzz holds 0.78 electrons, and the two across it 0.82 each on average. These counts move charge from anions to cations, so they compare only between sites with like neighbours, and to about 0.03 electron. In our tests an imbalance of under 0.2 electron followed the gradient poorly.", "At La and Y, a coarser mesh of k-points may change the gradient by up to a quarter, or by 0.04 × 10²¹ V/m² where it is small.", "The remaining notes are on the crystal's structure and ground state.", "The magnetic order is undecided, since a rougher run with opposed spins, which are slight within the atomic spheres, ended near or below parallel spins and wasn't followed up. DFT often gives a metal weak moments that the real one lacks, so this one's may not be real."]}, "run_times": {"this_property": ["r²SCAN single point with electric field gradients (7 atoms, 2,352 k-points, spin-polarised): 81 s on 16 vCPUs (Intel Xeon).", "r²SCAN single point with electric field gradients on a coarser k-mesh as a check (7 atoms, 1,125 k-points, spin-polarised): 4.9 min on 4 vCPUs (Intel Xeon).", "r²SCAN single point, 2 runs (7 atoms, 512 k-points, spin-polarised): 34 to 39 s each on 16 vCPUs (AMD EPYC).", "Together these used 61 vCPU-minutes."]}}